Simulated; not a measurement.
{"formula": "CrRuO4", "space_group": "I4_1md", "property": "magnetocrystalline anisotropy and orbital moments", "method": {"name": "r²SCAN with spin–orbit coupling, by second variation with a local stand-in for r²SCAN's exchange–correlation kernel in the spins' response", "program": "dft", "known_error": "On 20 ferromagnetic metals in our tests, given their measured structures and orders, it had the measured easy direction for 15 and the anisotropy constant within a factor of two for 10, but another order can reverse its sign."}, "notes": ["The finest k-mesh has 2,744 points, with 78 empty bands and a smearing of 0.1 eV.", "An element's sites are numbered as they come in the structure.", "The remaining notes are on the crystal's structure and ground state.", "r²SCAN+U can choose the wrong magnetic order, or give one to a crystal that really has none."], "caution": "The crystal's structure or ground state is in some doubt; see the notes after the results.", "values": {"anisotropy_constant_MJ_per_m3": null}, "structure": {"cell": {"a": 6.441, "c": 5.934}, "sites": [["Cr", "4a", 0, 0, 0], ["Ru", "4a", 0, 0, 0.4889], ["O", "8b", 0, 0.1996, 0.2519], ["O", "8b", 0, 0.1925, 0.7469]], "relaxed_in": "r²SCAN+U (U = 1 eV on Cr)", "starting_structure": "a calculated one from the Alexandria database"}, "ground_state": {"method": "r²SCAN+U", "program": "dft", "energy_above_hull_meV_per_atom": 0, "magnetic_order": "ferrimagnetic"}, "notes_on_the_results": {"notes": ["None of the figures below is given as a value, since it is an oxide or a halide that comes out as a metal, which is often false and then spoils the anisotropy.", "Spin–orbit coupling is added to the collinear state by second variation. In r²SCAN the spin moments within atomic spheres are Cr 2.13, Ru −1.31, O1 −0.20, O2 −0.15 μB. This calculation leaves out the U, so its moments and gap differ from the ground state's. The magnetic atoms are taken to be those of Cr and Ru.", "The spins come out lying in the plane at right angles to c. Along c they cost 0.81 meV per magnetic atom more, so K = −4.21 MJ/m³, to within about 0.04 from the k-points and their smearing.", "Orbital moments within atomic spheres, in second variation, with the spins along c and then along a, and positive where parallel to the atom's spin: Cr −0.025 and −0.024; Ru −0.004 and −0.002; O1 0.003 and 0.004; O2 0.006 and 0.003 μB.", "In the calculated order, spins are opposed in all of the Cr–Ru pairs at 2.90 Å and in all at 3.03 Å. The real crystal's pattern can be another.", "The remaining notes are on the crystal's structure and ground state.", "The crystal comes out as a metal with its U, which suits insulators: a U favours moments, and an order of charges or orbitals that would open a gap can be missed.", "The ground state leaves out spin–orbit coupling, which is strong on Ru, and can change or remove the moments, and with them the order and any gap."]}, "run_times": {"this_property": ["r²SCAN single point with force-theorem magnetic anisotropy, 2 runs (12 atoms, 7×7×7 k-mesh, spin-polarised): 35 s and 87 s (14×14×14 k-mesh for the non-self-consistent bands) on 16 vCPUs (AMD EPYC).", "pymatgen, Ewald sums of magnetic dipoles: 1 s on 4 vCPUs (AMD EPYC).", "Together these used 33 vCPU-minutes."]}}